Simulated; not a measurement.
{"formula": "Mg6HfO8", "space_group": "Fm-3m", "property": "Seebeck coefficient against doping and temperature", "of": {"carriers": "holes"}, "method": {"name": "Boltzmann equation at a constant relaxation time, on r²SCAN's bands with spin–orbit coupling", "program": "The DFT code and BoltzTraP2 26.3.1", "known_error": "In our only tests with gaps over 1 eV in r²SCAN, on three oxides and TiCoSb, whose gaps reach 2.2 eV, it fell short of all 14 measured coefficients, typically by a third."}, "notes": ["BoltzTraP2 interpolated the bands from 53 k-points that symmetry leaves distinct, and misses further points near the edges by about 1 meV.", "Each mass is that of one parabolic band with as many holes and the same conductivity or Seebeck coefficient.", "While one sign of carrier conducts, the coefficient depends on how the relaxation time changes with energy, and not on its length. The second set of values has scattering in proportion to the density of states, which in doped crystals missed measurements by more, nearly always falling short, and sometimes had the wrong sign.", "Doping only moves the Fermi level in the static crystal's bands, which is crude at 10²¹ per cm³. Phonon drag and polarons are left out, and whether the crystal can be so doped or so heated isn't calculated.", "The remaining notes are on the crystal's structure and ground state.", "The gap in r²SCAN is typically 20 to 30% too narrow, by our tests."], "caution": "Some of these results are doubtful; see the notes after them.", "values": {"net_doping_per_cm3": [1e+18, 1e+19, 1e+20, 1e+21], "seebeck_coefficient_microvolt_per_K": {"300 K": [784, 586, 388, 188], "600 K": [834, 636, 437, 238], "900 K": [861, 663, 464, 265]}, "seebeck_coefficient_with_scattering_by_density_of_states_microvolt_per_K": {"300 K": [774, 576, 379, 189], "600 K": [832, 634, 436, 238], "900 K": [868, 670, 472, 274]}, "conductivity_over_relaxation_time_1e18_per_ohm_m_s": {"300 K": [0.0078, 0.078, 0.78, 7.4], "600 K": [0.0063, 0.063, 0.63, 6.1], "900 K": [0.0054, 0.054, 0.54, 5.2]}, "fermi_level_below_the_valence_band_top_eV": {"300 K": [-0.18, -0.12, -0.06, 0.0], "600 K": [-0.41, -0.29, -0.17, -0.04], "900 K": [-0.65, -0.47, -0.29, -0.1]}, "conductivity_mass_in_electron_masses": {"300 K": [3.6, 3.6, 3.6, 3.8], "600 K": [4.5, 4.5, 4.5, 4.6], "900 K": [5.2, 5.2, 5.2, 5.4]}, "seebeck_mass_in_electron_masses": {"300 K": [9.5, 9.5, 9.4, 8.7], "600 K": [7.0, 7.0, 6.9, 6.6], "900 K": [5.7, 5.7, 5.7, 5.5]}, "highest_power_factor_over_relaxation_time_1e10_W_per_m_K2_s": {"300 K": 26, "600 K": 34, "900 K": 37}, "doping_at_that_power_factor_per_cm3": {"300 K": 1e+21, "600 K": 1e+21, "900 K": 1e+21}, "seebeck_coefficient_at_that_power_factor_microvolt_per_K": {"300 K": 188, "600 K": 238, "900 K": 265}, "gap_of_these_bands_eV": 5.25}, "structure": {"cell": {"a": 8.563}, "sites": [["Mg", "24d", 0, 0.25, 0.25], ["Hf", "4a", 0, 0, 0], ["O", "8c", 0.25, 0.25, 0.25], ["O", "24e", 0.2393, 0, 0]], "relaxed_in": "r²SCAN", "starting_structure": "a guess, made by putting other elements into a structure that a learned potential had relaxed, and scaling its cell"}, "ground_state": {"method": "r²SCAN", "program": "dft", "energy_above_hull_meV_per_atom": 120, "magnetic_order": "none"}, "notes_on_the_results": {"notes": ["The bands have a gap of 5.25 eV, against a gap of 5.29 eV without spin–orbit coupling.", "Within 0.3 eV of their top, the valence bands have maxima at L (4 valleys), at Γ (one valley, 0.05 eV lower) and at Γ (one valley, 0.19 eV lower). Valleys with a barrier of under 15 meV between them count as one.", "The highest power factor is sought among the dopings of 10¹⁷ to 10²¹ per cm³ that give the coefficient the carriers' own sign, and leave the Fermi level within 0.5 eV of the gap. At 300, 600 and 900 K it is still rising at one of those limits."]}, "run_times": {"this_property": ["r²SCAN+SOC single point with band energies, 3 runs (15 atoms, 4×4×4 k-mesh): from 4 s (bands at 10 k-points) to 27 s (bands at 51 k-points) on 16 vCPUs, summing to 43 s.", "BoltzTraP2, band interpolation and Boltzmann transport (15 atoms, 14 bands, 53 irreducible k-points): 5 s on 4 vCPUs (AMD EPYC).", "BoltzTraP2, band interpolation and search for valleys (15 atoms, 14 bands, 53 irreducible k-points): 2 s on 4 vCPUs (AMD EPYC).", "Together these used 12 vCPU-minutes."]}}